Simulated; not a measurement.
{"series": "infrared bands: recombinative desorption, as the site changes (reaction: H* + H* → H₂(g); crystal: 4H-SiC; face: (0001) with bilayer steps; cover of the other sites: H)", "what_changes": "the site", "about": "These values are gathered from the members' own records, and the series may have further members that aren't given here. A pair of members is compared in the methods that have both. The methods disagree on it if two put it in opposite orders, each by more than any stated margin, and it's otherwise too close to tell if one is within that margin. Signs are counted likewise. A percentage is null where the mean size is within the margin. Agreement between methods doesn't show that they're right.", "quantities": [{"quantity": "the harmonic wavenumber of the mean C–H stretch of CH on three A, before the step, in cm⁻¹", "methods_and_checks": ["Plane-wave PAW DFT on slabs in VASP 6.6.1, with each method's force constants at its own minimum, for the atoms around the named group alone. In the quantity's name, M stands for an added group's central atom, A for one of the face's own atoms other than C, N, O or a chalcogen, and Hal for a halogen. A mean is over r²SCAN+rVV10's modes of that motion, by our code's assignment, whatever their phase or intensity, so neither it nor a highest mode need be where a member's band peaks. The other methods' modes are matched to those. Anharmonicity, which these values lack, lowers a stretch of H by about 4%, or more if it's hydrogen-bonded. Against 31 measured bands of groups on semiconductors, r²SCAN+rVV10's wavenumbers (with anharmonicity for stretches of H, and otherwise harmonic) are a median 0.6% off, or 12 cm⁻¹, with 12 too high. 30 are within 6%, and the worst is 7% off. Of 23 differences of 20 cm⁻¹ or more between like bands, 23 have the right sign, and their median error is 30%. That passed our marks, which were a median of 2.5%, nine in ten within 6%, four signs in five, and differences to 50%."], "members": [{"member": "at an atom of a step's edge and the lower terrace's nearest (C–H and Si–H)", "note": "Here it's the mean C–H stretch of CH on three Si.", "r²SCAN+rVV10": 3010.0, "rev-vdW-DF2": 2925.0, "PBEsol": 2947.0}, {"member": "at two neighbouring atoms of a step's edge (C–H and C–H)", "note": "Here it's the mean C–H stretch of CH on three Si.", "r²SCAN+rVV10": 3009.0, "rev-vdW-DF2": 2925.0, "PBEsol": 2947.0}], "agreement": {"margin": 10.0, "all methods": {"on_each_member's_sign": {"agree": 2, "disagree": 0}, "on_each_pair's_order": {"agree": 0, "disagree": 0, "too_close_to_tell": 1}}, "rev-vdW-DF2 against r²SCAN+rVV10": {"on_each_member's_sign": {"agree": 2, "disagree": 0}, "on_each_pair's_order": {"agree": 0, "disagree": 0, "too_close_to_tell": 1}, "mean_difference": -84.5, "mean_absolute_difference_as_percent_of_the_mean_size": 2.8, "mean_absolute_difference_in_changes_between_members_as_percent_of_their_mean_size": null}, "PBEsol against r²SCAN+rVV10": {"on_each_member's_sign": {"agree": 2, "disagree": 0}, "on_each_pair's_order": {"agree": 0, "disagree": 0, "too_close_to_tell": 1}, "mean_difference": -62.5, "mean_absolute_difference_as_percent_of_the_mean_size": 2.1, "mean_absolute_difference_in_changes_between_members_as_percent_of_their_mean_size": null}}}]}